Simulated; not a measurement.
{"step": "Rh(acac)(cod)* → Rh(acac)* + cod*", "abbreviations": {"acac": "acetylacetonate, C5H7O2", "cod": "1,5-cyclooctadiene, C8H12"}, "face": "Rh(100)", "about": "Part of a network of reactions for the thermal atomic layer deposition of Rh on itself. The slab was cut from the crystal at rev-vdW-DF2's lattice (a = 3.811 Å), and is 7.6 Å thick, with its lowest 60% of atoms held. In rev-vdW-DF2 its surface energy is 14% above that of the lowest face that was tried, (111). In rev-vdW-DF2's tests of this slab with Cl, CO and an adatom, a finer k-mesh than the energies' moved an energy of adsorption by up to 0.01 eV (0.6%), a wider cell (where the site was the same) by 0.007 eV (0.4%), and more held layers by 0.02 eV (1.1%), where the percentages are of those energies' mean size.", "method": "Plane-wave PAW DFT in our DFT code. rev-vdW-DF2 made the structures and vibrations, from starts that learned potentials proposed, and r²SCAN+rVV10, optB88-vdW and RPBE are single points on those structures. optB88-vdW is close kin to rev-vdW-DF2, so their agreement shows little, and RPBE has no dispersion, so it binds large fragments too weakly. A star marks what is adsorbed. Each fragment is alone in its cell on a clean face, where a film that grows is crowded and rough. Energies are electronic, with no zero-point energy unless they say so. The slab is Rh125, with its lowest 75 atoms held, in a cell of 1.82 nm² by 27.5 Å, with a dipole correction. Its k-mesh is 2×2 shifted for structures and 3×3 shifted for energies, which are extrapolated from a Gaussian smearing of 0.2 eV. Each energy had a search for lower electronic states. rev-vdW-DF2's also tested for a magnet, and the other methods have spin only where it found one. Wavenumbers are with the slab held still, so by the reduced mass the stretch of a bond to one of its atoms is too low, by up to about half where that atom is much the lighter. Reactants and products are each at their lowest found, and apart, from runs that aren't among those timed here. For a metal complex that any cycle doses, a whole silane, H2, O2, O3 and N2O, that is only among the forms in which it lands from the gas. Free molecules and solids were relaxed in rev-vdW-DF2 too, in cells and meshes of their own, and each method has one cutoff for them and the slab. Atoms count as bonded within 1.22 times the sum of their covalent radii plus 0.1 Å, and hollows of different stacking aren't told apart.", "search": "The learned potential PET-MAD began 64 scans, and refined the lowest. Another learned potential climbed from 32 copies of the lowest tops. DFT tried 3 of the lowest paths, and a lower one may exist. Moves between sites and conformers are taken to be faster than the step. One calculator jumped between all these structures, which is the likely cause of any warning on its trajectory's energy.", "known_errors": ["Against 15 barriers of small molecules on Ru, Rh, Ir and NiAl, derived from measurements (three are those of functionals that match molecular beams, one of them RPBE), the mean absolute error was 0.41 eV (46% of the mean size) in rev-vdW-DF2, 0.50 (55%) in r²SCAN+rVV10, 0.35 (39%) in optB88-vdW and 0.16 (18%) in RPBE. On average rev-vdW-DF2 put the 7 from the gas 0.56 eV (77%) too low, the 5 splittings on the surface 0.29 eV (31%) too low and the 3 recombinations 0.28 eV (22%) too high. In rev-vdW-DF2, 29 differences between them of over 0.2 eV (0.87 on average) were 58% off, and 86% had the right sign. So rev-vdW-DF2 missed our pass mark (0.2 eV and 25%, with differences under 50% off and 85% right in sign). RPBE met it. Trends between faces are barely tested. No measured case had a halogen, a precursor or a large ligand, or was on Mo or a silicide.", "In all 26 whole reactions that were checked against tabulated enthalpies (of metal halides, carbonyls and RuO₄), all four methods put the way from the gaseous precursor to the film too far uphill, by a mean 1.6 to 1.9 eV a molecule (47% to 57% of the mean size). Their spread doesn't show this error, and how it's shared among the steps is unknown.", "A random 162 steps were searched again on PET-MAD alone, about three times as hard and from another seed. In rev-vdW-DF2 its top was over 0.1 eV lower (about 14% of a typical barrier) in 24, and that much higher in 11. Only 10 of the lower ones were converged saddles that lead to the products, and those were at most 0.5 eV lower.", "As a test of the program alone, VASP made r²SCAN+rVV10 single points on the same structures for 1099 steps of smaller fragments without spin. Its barriers differed from our DFT code's by a mean 0.004 eV (0.6% of their mean size), and by at most 0.03."], "outcome": "On the lowest proposed path DFT couldn't converge this step's saddle, so the barrier is only an estimate, which may be too high or too low. The top is no stationary point: DFT relaxed it with its reacting coordinates held where PET-MAD's path was highest, and with springs on any other bond within the adsorbate that was about to part. Its distances from the slab were held too, as a first relaxation slid away from that point or was otherwise unsound. ", "reaction_energy_eV": {"rev-vdW-DF2": 0.01, "r²SCAN+rVV10": -0.04, "optB88-vdW": 0.05, "RPBE": 0.25, "range": "0.29 eV, of values near zero (0.09 eV without RPBE)", "signs": "differ"}, "in_rev-vdW-DF2": {"apart": {"Rh(acac)(cod)*": "Rh to 4 Rh; C to 1 Rh (×3); O to 1 Rh (×2); C to 2 Rh; H to 1 Rh", "Rh(acac)*": "Rh to 4 Rh; C to 1 Rh (×3); O to 1 Rh", "cod*": "C to 1 Rh (×4)"}, "at_the_top": {"bonds_to_the_slab_Å": {"Rh1–Rh(s)": [2.38, 2.39, 2.93], "C6–Rh(s)": [2.5], "C8–Rh(s)": [2.13], "C10–Rh(s)": [2.24], "C16–Rh(s)": [2.07], "C18–Rh(s)": [2.33, 2.35], "C26–Rh(s)": [2.15], "C28–Rh(s)": [2.08]}, "own_bonds_Å": {"C2–C6": 1.5, "Rh1–O7": 2.11, "C6–O7": 1.28, "C6–C8": 1.47, "C8–C10": 1.49, "C10–C11": 1.51, "Rh1–O15": 2.06, "C10–O15": 1.32, "C16–C18": 1.47, "C18–C20": 1.53, "C20–C23": 1.54, "C23–C26": 1.52, "C26–C28": 1.47, "C28–C30": 1.53, "C16–C33": 1.52, "C30–C33": 1.54, "Rh1–H35": 1.83}, "bader_charge_e": -0.34, "bader_charges_e": {"Rh1": 0.49, "C2": 0.01, "C6": 0.75, "O7": -1.06, "C8": -0.12, "C10": 0.61, "C11": 0.01, "O15": -1.0, "C16": -0.09, "C18": -0.15, "C20": 0.04, "C23": 0.03, "C26": -0.12, "C28": -0.09, "C30": 0.04, "C33": 0.04}, "work_function_eV": {"clean": 5.37, "with_it": 4.44}, "d_band_centre_of_the_bonded_atoms_when_clean_eV": -1.69, "largest_move_of_a_slab_atom_Å": 0.25, "wavenumbers_cm-1": "30i 45 54 61 66 74 78 96 128 130 159 164 166 175 207 218 230 246 250 256 279 292 324 346 370 371 423 449 460 483 526 539 548 616 628 632 701 720 752 774 796 802 821 851 858 908 909 934 952 957 958 963 976 988 991 1009 1069 1115 1125 1153 1165 1179 1186 1196 1234 1252 1257 1264 1286 1290 1308 1327 1328 1332 1337 1338 1350 1379 1384 1401 1404 1407 1412 1417 1424 1433 2580 2749 2823 2831 2839 2849 2861 2875 2884 2886 2889 2904 2913 2914 2954 2976 2976 3008 3016"}}, "notes": ["Whatever has over nine atoms other than H is in a wider cell than the rest. Each energy is taken against its own cell's clean slab."], "run_times": ["a search for a fragment's poses with the learned potential PET-MAD (160 atoms): 2,847 s on 16 vCPUs (AMD EPYC).", "a search for a step's saddles with the learned potential PET-MAD (160 atoms): 7,737 s on 16 vCPUs (AMD EPYC).", "rev-vdW-DF2 search for a saddle and its ends in our DFT code, with the learned potential PET-MAD choosing the steps (160 atoms): 16,352 s on 16 vCPUs (Intel Xeon).", "rev-vdW-DF2 relaxation of a slab in our DFT code (125 atoms): 209 s on 16 vCPUs (Intel Xeon).", "a run of our DFT code that needed more memory, 2 runs (125 to 160 atoms): 221 to 1,071 s each on 16 vCPUs (AMD EPYC, Intel Xeon).", "rev-vdW-DF2 single point on a slab in our DFT code, with a search for lower electronic states, 2 runs (125 to 160 atoms): 957 to 995 s each on 32 vCPUs (Intel Xeon).", "r²SCAN+rVV10 single point on a slab in our DFT code, with a search for lower electronic states, 2 runs (125 to 160 atoms): 551 to 946 s each on 16 vCPUs (Intel Xeon).", "optB88-vdW single point on a slab in our DFT code, with a search for lower electronic states, 2 runs (125 to 160 atoms): 224 to 275 s each on 16 vCPUs (AMD EPYC, Intel Xeon).", "RPBE single point on a slab in our DFT code, with a search for lower electronic states, 2 runs (125 to 160 atoms): 101 to 136 s each on 16 vCPUs (AMD EPYC).", "rev-vdW-DF2 single point on a slab in our DFT code, with a search for lower electronic states (125 atoms): 273 s on 16 vCPUs (Intel Xeon).", "searches for saddles and their ends with a learned potential, and not DFT (160 atoms): 41 s on one shared H100.", "rev-vdW-DF2 relaxation of a held top in our DFT code, with the learned potential PET-MAD choosing the steps (160 atoms): 318 s on 16 vCPUs (Intel Xeon).", "rev-vdW-DF2 force constants of an adsorbate by finite differences in our DFT code, 6 runs (160 atoms): 1,423 to 2,235 s each on 16 vCPUs (AMD EPYC, Intel Xeon)."]}